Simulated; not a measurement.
{"formula": "Na6PdAu2", "space_group": "R-3m", "property": "electric field gradients and quadrupole couplings", "method": {"name": "r²SCAN", "program": "our DFT code", "known_error": "These runs use's own PAW data, which differ from the ground state's."}, "notes": ["The gradients are for atoms at rest. Vzz is the tensor's principal value of largest size. A coupling is the size of eQVzz/h, for the isotope's tabulated quadrupole moment Q (Stone, IAEA, INDC(NDS)-0833, 2021). A site's number counts its element's sites in the structure's order.", "Spin–orbit coupling is left out, which can move the gradients at and beside Au. In our tests it moved some heavy elements' by next to nothing, and Bi's in Bi₂Se₃ by over half."], "values": {"sites": {"Na1": {"Vzz_1e21_V_per_m2": -0.43, "asymmetry": 0.0, "isotope": "23Na", "quadrupole_coupling_size_MHz": 1.08, "highest_NQR_line_MHz": 0.54}, "Na2": {"Vzz_1e21_V_per_m2": 0.97, "asymmetry": 0.0, "isotope": "23Na", "quadrupole_coupling_size_MHz": 2.45, "highest_NQR_line_MHz": 1.22}, "Na3": {"Vzz_1e21_V_per_m2": 0.83, "asymmetry": 0.0, "isotope": "23Na", "quadrupole_coupling_size_MHz": 2.07, "highest_NQR_line_MHz": 1.04}, "Pd": {"Vzz_1e21_V_per_m2": -3.97, "asymmetry": 0.0, "isotope": "105Pd", "quadrupole_coupling_size_MHz": 63.3, "highest_NQR_line_MHz": 19.0}, "Au": {"Vzz_1e21_V_per_m2": -21.4, "asymmetry": 0.0, "Vzz_axis": "along c (towards a neighbouring Pd)", "isotope": "197Au", "quadrupole_coupling_size_MHz": 283, "highest_NQR_line_MHz": 142}}}, "structure": {"cell": {"a": 4.987, "c": 29.912}, "sites": [["Na", "6c", 0, 0, 0.1913], ["Na", "6c", 0, 0, 0.3037], ["Na", "6c", 0, 0, 0.4157], ["Pd", "3a", 0, 0, 0], ["Au", "6c", 0, 0, 0.0894]], "relaxed_in": "r²SCAN", "starting_structure": "a calculated one from the Alexandria database"}, "ground_state": {"method": "r²SCAN", "program": "our DFT code", "energy_above_hull_meV_per_atom": 20, "magnetic_order": "none"}, "notes_on_the_results": {"notes": ["By Löwdin's projections in our DFT code, Au's d orbitals hold 9.89 electrons, and dxy + dx²−y² − (dxz + dyz)/2 − dz² is +0.03, with z along the axis of Vzz. These counts move charge from anions to cations, so they compare only between sites with like neighbours, and to about 0.03 electron. A positive imbalance makes Vzz more positive, but uneven p orbitals, which aren't counted, often outweigh it.", "The gradient at Pd is what is left of large parts that cancel. In our repeats of gradients over 0.3 × 10²¹ V/m² that passed our other checks, our DFT code's and VASP's sizes differed by over a quarter at 3 of 36 sites of Pd.", "The gradient at Au is less sure than the known error says. Those of linear gold(I) were 11 to 38% too small, and those of square-planar gold(III) up to 1.9 mm/s off, most of all where the measured one is near zero.", "At Na1, Na2, Na3 and Pd, a coarser mesh of k-points may change the gradient by up to a quarter, or by 0.04 × 10²¹ V/m² where it is small."]}, "run_times": {"this_property": ["Our DFT code, r²SCAN single point with electric field gradients (9 atoms, 2,646 k-points): 72 s on 4 vCPUs (Intel Xeon).", "Our DFT code, r²SCAN single point with electric field gradients on a coarser k-mesh as a check (9 atoms, 1,323 k-points): 79 s on 4 vCPUs (Intel Xeon).", "Our DFT code, r²SCAN single point (9 atoms, 400 k-points): 16 s on 4 vCPUs (Intel Xeon).", "Together these used 11 vCPU-minutes."]}}